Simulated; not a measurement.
{"formula": "Tl3AsS4", "space_group": "Pnma", "property": "the gap and the moments in HISS, a hybrid with two range separations", "method": {"name": "a middle-range hybrid, starting from the crystal as relaxed in r²SCAN+rVV10", "program": "dft", "run_in": "HISS", "in_general": "HISS has exact exchange only at middle range (Lucero et al., 2012). Spin–orbit coupling and zero-point motion are left out. Allowing for those, in our tests it usually beat HSE06 in main-group semiconductors above 1.5 eV (tetrahedral ones mostly within 0.3), copper and silver halides, and wide-gap ionic crystals, though there it stays too narrow. Narrower gaps were too wide, and transition-metal oxides' by up to 3 eV. The DFT code gives the levels and the moments, and our own scripts find the band edges among them.", "caveats": ["Spin–orbit coupling, which is left out, may narrow this gap. In our tests on 202 insulators with thallium, pooled over methods from PBE and r²SCAN to hybrids and G₀W₀, it took 0.15 eV off the gap in the median, and up to 1.0.", "The authors of HISS fitted its three parameters partly to the band gaps of a small set of solids, and this crystal may have been among them."]}, "notes": ["The DFT code calculated the crystal as relaxed in r²SCAN+rVV10, with no atom moved, in HISS, which has exact exchange only at middle range, on PBE: at most 36%, where two electrons are 0.8 Å apart, and none where they meet or are far apart."], "values": {"band_gap_by_HISS_in_eV": 2.44, "excess_of_the_least_direct_gap_over_the_band_gap_by_HISS_in_eV": 0.03}, "structure": {"cell": {"a": 8.889, "b": 10.781, "c": 9.083}, "sites": [["Tl", "4c", 0.1121, 0.25, 0.1098], ["Tl", "8d", 0.0633, 0.5485, 0.3045], ["As", "4c", 0.2187, 0.25, 0.5271], ["S", "4c", 0.1936, 0.25, 0.7674], ["S", "4c", 0.494, 0.25, 0.0674], ["S", "8d", 0.1565, 0.5854, 0.9644]], "relaxed_in": "r²SCAN+rVV10", "starting_structure": "a measured one from the Crystallography Open Database"}, "notes_on_the_results": {"notes": ["Band gap (HISS): 2.44 eV, indirect, from the zone-boundary point k = (0, 0, 0.5) to a point near k = (0, 0, 0.17). At their nearest, the two edges' k-points lie 0.23 Å⁻¹ apart. The least direct gap is 2.48 eV, at a point near k = (0, 0, 0.22). Spin–orbit coupling, which is left out, may narrow this gap. In our tests on 202 insulators with thallium, pooled over methods from PBE and r²SCAN to hybrids and G₀W₀, it took 0.15 eV off the gap in the median, and up to 1.0. r²SCAN+rVV10's own gap is 1.69 eV, and its least direct gap is 1.73 eV. Here k is in the reciprocal axes of the conventional cell."]}, "run_times": {"this_calculation": ["HISS single point with band energies (32 atoms, 12 k-points, bands at 8 k-points): 8.1 min on 32 vCPUs (Intel Xeon)."]}}